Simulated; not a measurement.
{"formula": "GdCu2ScO2Se2", "space_group": "P4mm", "property": "orbital make-up of the electronic states", "method": {"name": "r²SCAN, with Löwdin's projections of the states", "program": "our DFT code", "known_error": "In our tests on 61 crystals, our DFT code and VASP agreed within 0.05 eV on a centre and 1 point on a share nine times in ten, but another choice of orbitals often changes a share by 10 to 60% of itself, and typically moves a centre by 0.1 eV, or by 0.3 for an early metal's d and 0.7 for a metal's p."}, "notes": ["Our DFT code projects the states on free atoms' orbitals, made orthogonal by Löwdin's method, and our own script averages over energy, so counts and shares are approximate.", "A shell's centre is the mean energy of the middle 80% of its filled states, over all its element's atoms, and its marks are the means around their 10% and 90% points. Its count includes its share of the bonds, so a formally empty shell has one too.", "What a shell has below the lowest energy that is counted, as in the 2s bands of N, O and F, is left out, so its count can be short.", "r²SCAN puts Gd's filled 4f states about 3 eV too high, and its empty ones too low.", "Energies are from the valence-band top, and states are counted down to −12 eV. A shell may have gaps between its marks, so its centre is a mean and needn't be a level. Weight in a distant band can pull a mark far out, and the centre too.", "The shares of the highest filled and the lowest empty state are means over any states that are degenerate with them. Those within 0.3 eV can differ, since a flatter band nearby can outweigh that state.", "The rest of the states lies in shells that aren't named, such as most elements' outer s, or in no orbital, as between the atoms. Most metals' empty p shells aren't projected on, so their neighbours' counts and shares take in part of that weight.", "The d shells of Gd and Sc are wide enough to take in part of the neighbours' states, so their weight in the filled states can be too high.", "These states are calculated without spin–orbit coupling, which would split Gd 4f and Se 4p.", "The remaining notes are on the crystal's structure and ground state.", "The gap in r²SCAN is typically 20 to 30% too narrow, by our tests.", "r²SCAN can choose the wrong magnetic order, or give one to a crystal that really has none."], "structure": {"cell": {"a": 3.797, "c": 8.742}, "sites": [["Gd", "1a", 0, 0, 0], ["Cu", "2c", 0.5, 0, 0.3726], ["Sc", "1b", 0.5, 0.5, 0.754], ["O", "2c", 0.5, 0, 0.8573], ["Se", "1a", 0, 0, 0.554], ["Se", "1b", 0.5, 0.5, 0.1822]], "relaxed_in": "r²SCAN", "starting_structure": "a calculated one from the Open Quantum Materials Database"}, "values": {"filled_shells": {"Gd 5d": {"electrons_per_atom": 1.4, "centre_eV": -4.63, "lower_mark_eV": -6.2, "upper_mark_eV": -1.7}, "Gd 4f": {"electrons_per_atom": 7.1, "centre_eV": -4.77, "lower_mark_eV": -5.2, "upper_mark_eV": -4.1}, "Cu 3d": {"electrons_per_atom": 9.8, "centre_eV": -2.17, "lower_mark_eV": -3.8, "upper_mark_eV": -0.9}, "Sc 3d": {"electrons_per_atom": 1.2, "centre_eV": -4.62, "lower_mark_eV": -5.9, "upper_mark_eV": -1.8}, "O 2p": {"electrons_per_atom": 4.9, "centre_eV": -4.52, "lower_mark_eV": -5.9, "upper_mark_eV": -3.1}, "Se 4p": {"electrons_per_atom": 4.9, "centre_eV": -3.67, "lower_mark_eV": -5.9, "upper_mark_eV": -0.7}}, "shares_within_0.3_eV_of_the_valence_band_top_percent": {"Se 4p": 51, "Cu 3d": 39, "Sc 3d": 4, "O 2p": 2, "Gd 5d": 2, "the rest": 2}, "shares_within_0.3_eV_of_the_conduction_band_bottom_percent": {"Sc 3d": 72, "Gd 5d": 5, "Cu 3d": 3, "O 2p": 3, "Gd 4f": 2, "Se 4p": 1, "the rest": 14}, "shares_of_the_highest_filled_state_percent": {"Se 4p": 55, "Cu 3d": 36, "O 2p": 4, "Sc 3d": 2, "Gd 5d": 1, "the rest": 1}, "shares_of_the_lowest_empty_state_percent": {"Sc 3d": 72, "Gd 5d": 5, "Cu 3d": 4, "O 2p": 3, "the rest": 15}}, "ground_state": {"method": "r²SCAN", "program": "our DFT code", "energy_above_hull_meV_per_atom": 57, "magnetic_order": "antiferromagnetic"}, "run_times": {"this_property": ["Our DFT code, r²SCAN single point with density of states (16 atoms, 75 k-points, 847-point k-mesh for the density of states, spin-polarised): 43 s on 16 vCPUs (Intel Xeon)."]}}